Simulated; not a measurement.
{"formula": "Nb4Co5Sb5", "space_group": "I-4", "property": "quasiparticle band gap", "method": {"name": "G₀W₀ from r²SCAN with the DFT code's correction for the incomplete basis, without phonons or spin–orbit coupling, but for the values that name the coupling", "program": "The DFT code, with the basis correction from", "known_error": "In our tests on 9 compounds of Fe, Co or Ni, G₀W₀ from r²SCAN with the basis correction and the self-energy's diagonal alone missed 9 measured band gaps by 0.3 eV on average (by 35% in the median) and by 0.4 at worst, and was too wide in 8 and too narrow in 1. Spin–orbit coupling was included in 7 of those tests."}, "notes": ["If the gap lies between d levels of Co, it is among the least sure in GW, and can change by over 0.5 eV with the functional that GW starts from.", "For the gap with spin–orbit coupling, each band edge is moved as the coupling moves it in r²SCAN.", "Coordinates of k are in the reciprocal axes of the conventional cell."], "caution": "Some of these results are doubtful; see the notes after them.", "structure": {"cell": {"a": 9.275, "c": 5.918}, "sites": [["Nb", "8g", 0.0964, 0.199, 0.2553], ["Co", "2a", 0, 0, 0], ["Co", "8g", 0.1075, 0.7132, 0.4776], ["Sb", "2c", 0, 0.5, 0.25], ["Sb", "8g", 0.0913, 0.218, 0.7562]], "relaxed_in": "r²SCAN", "starting_structure": "a calculated one from the Open Quantum Materials Database"}, "values": {"band_gap_eV": 1.24, "gap_type": "indirect", "valence_top_at": "zone-boundary point k = (0.5, 0, 0.5)", "conduction_bottom_at": "zone-boundary point k = (0.5, 0.5, 0)", "least_direct_gap_eV": 1.43, "least_direct_gap_at": "zone-boundary point k = (0.5, 0.5, 0)", "numerical_error_eV": 0.25, "quasiparticle_weight_at_valence_top": 0.7, "quasiparticle_weight_at_conduction_bottom": 0.7, "gap_between_the_same_states_in_r²SCAN_eV": 1.18, "gap_between_the_same_states_with_bare_exchange_eV": 5.8, "band_gap_with_spin_orbit_eV": 1.24, "least_direct_gap_with_spin_orbit_eV": 1.41}, "ground_state": {"method": "r²SCAN", "program": "dft", "energy_above_hull_meV_per_atom": 0, "band_gap_eV": 1.18, "band_gap_with_spin_orbit_eV": 1.18, "magnetic_order": "none"}, "notes_on_the_results": {"notes": ["In r²SCAN the conduction-band bottom is at the zone-boundary point k = (1, 0, 0), where G₀W₀'s band is too near its own bottom to tell which is lower.", "On 24 k-points, with the screening and the empty bands cut off at 100 eV, G₀W₀'s gap is an unconverged 1.37 eV between the final edge states. Extrapolating the mesh, from 8 and 24 points, changes that by 0.00 eV. The DFT code's own correction for the incomplete basis, taken from two further runs on that finer mesh, one without it and one with it and with the program's own choice of bands and screening cutoff, changes it by −0.12 eV. The numerical error is about ±0.25 eV, mostly from the basis. The basis's share of that error isn't measured for this crystal, but is taken as 40% of the correction, and at least 0.25 eV.", "The compact d levels of Co converge very slowly with the basis in GW, so where they form a band edge, the gap rests on the DFT code's correction for that basis, and may be off by a few tenths of an eV. Its accuracy isn't established for Co, where the error may be larger.", "Spin–orbit coupling changes r²SCAN's gap by under 0.02 eV.", "As is usual, this G₀W₀ takes only the self-energy's diagonal, and linearises the quasiparticle equation. The weights Z are from the runs without the basis correction.", "The DFT code gives the quasiparticle levels and their correction for the basis, and our own scripts extrapolate them in k-points and interpolate them onto a denser mesh of k-points."]}, "run_times": {"this_property": ["G₀W₀@r²SCAN quasiparticle energies with their ground state (14 atoms, 2×2×2 k-mesh, 684 bands, 100 eV screening cutoff): 30 s on 4 vCPUs (Intel Xeon).", "G₀W₀@r²SCAN quasiparticle energies with their ground state (14 atoms, 24 k-points, 684 bands, 100 eV screening cutoff): 20 s on 16 vCPUs (AMD EPYC).", "r²SCAN single point with band energies, 2 runs (14 atoms, 32 k-points): 14 s (bands at 4 k-points) and 23 s (bands at 2 k-points) on 4 vCPUs (Intel Xeon).", "G₀W₀@r²SCAN quasiparticle energies without the basis correction, with their ground state (14 atoms, 24 k-points, 684 bands, 100 eV screening cutoff): 71 s on 4 vCPUs (Intel Xeon).", "G₀W₀@r²SCAN quasiparticle energies with the basis correction, with their ground state (14 atoms, 24 k-points, 477 bands, 101 eV screening cutoff): 78 s on 4 vCPUs (Intel Xeon).", "r²SCAN+SOC single point with band energies (14 atoms, 32 k-points, with a search for the band edges over many further k-points): 13 s on 16 vCPUs (AMD EPYC).", "Together these used 23 vCPU-minutes."]}}